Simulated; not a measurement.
{"formula": "CaHfGe2O7", "space_group": "C2", "property": "elastic stiffness", "method": {"name": "r²SCAN, from the stresses under small strains with the atoms relaxed, at 0 K", "program": "dft", "known_error": "In our tests of r²SCAN on semiconductors and insulators without moments, the bulk modulus was typically 6% from the measured one (167 crystals), and the shear modulus 4%, mostly too high (57)."}, "notes": ["The values leave out spin–orbit coupling.", "The remaining notes are on the crystal's structure and ground state.", "The gap in r²SCAN is typically 20 to 30% too narrow, by our tests."], "caution": "Some of these results are doubtful; see the notes after them.", "values": {"bulk_modulus_GPa": null, "shear_modulus_GPa": null, "young_modulus_GPa": null, "poisson_ratio": null, "elastically_stable": null, "elastic_constants_GPa": null, "density_g_per_cm3": 5.4}, "structure": {"cell": {"a": 6.995, "b": 8.765, "c": 4.871, "beta": 101.55}, "sites": [["Ca", "2a", 0, 0, 0], ["Hf", "2a", 0, 0.6055, 0], ["Ge", "4c", 0.2196, 0.2814, 0.42], ["O", "2b", 0, 0.2098, 0.5], ["O", "4c", 0.1109, 0.7907, 0.2673], ["O", "4c", 0.1874, 0.4514, 0.2303], ["O", "4c", 0.2299, 0.6336, 0.7959]], "relaxed_in": "r²SCAN", "starting_structure": "a calculated one from the Open Quantum Materials Database"}, "ground_state": {"method": "r²SCAN", "program": "dft", "energy_above_hull_meV_per_atom": 0, "magnetic_order": "none"}, "notes_on_the_results": {"notes": ["A strain of about 1% moves atoms by up to 0.15 Å, too far for the stresses to be taken as linear in it, so there are no reliable elastic constants. The crystal is very soft along that motion, or unstable. Atoms of the site Ca move furthest, one of them roughly along [10−2], under the strain ε₂ = −1%, ε₄ = +1.5% (x along a and y in the plane of a and b).", "A linear fit to the stresses all the same gives, in GPa, C₁₁ = 224, C₁₂ = 87.5, C₁₃ = 106, C₂₂ = 181, C₂₃ = 115, C₃₃ = 211, C₄₄ = 27.3, C₅₅ = 79.9, C₆₆ = 52.5, C₁₅ = −8.8, C₂₅ = 38.9, C₃₅ = 24.0, C₄₆ = 29.0 (atoms relaxed under strains of about 1%, x along a and y in the plane of a and b). Hill's mean of those gives a bulk modulus of 133 GPa and a shear modulus of 39.2 GPa. These numbers may be far off, and don't count as results."]}, "run_times": {"this_property": ["r²SCAN relaxation in a fixed cell for the elastic constants, 8 runs (11 atoms, 144 k-points): from 15 s (4 steps) to 33 s (7 steps) on 16 vCPUs (AMD EPYC), summing to 3.2 min."]}}